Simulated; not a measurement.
{"formula": "SrWN3", "space_group": "C2/m", "property": "band gap under pressure", "method": {"name": "r²SCAN, from cells of slightly less and more volume with the shape and atoms relaxed, at 0 K", "program": "dft", "known_error": "In our tests of r²SCAN on nine mostly stiff crystals without moments, the gap's dE/d ln V was on average 1.0 eV from the measured one and its dE/dP 7 meV per GPa, though a soft crystal's error per GPa can be many times that."}, "notes": ["The slopes leave out spin–orbit coupling, which can change them.", "The remaining notes are on the crystal's structure and ground state.", "The gap in r²SCAN is typically 20 to 30% too narrow, by our tests."], "caution": "Some of these results are doubtful; see the notes after them.", "values": {"gap_slope_with_pressure_meV_per_GPa": null, "gap_slope_with_log_volume_eV": null, "least_direct_gap_slope_with_log_volume_eV": -1.43, "hydrostatic_bulk_modulus_GPa": 95.0}, "structure": {"cell": {"a": 12.266, "b": 3.813, "c": 6.681, "beta": 103.6}, "sites": [["Sr", "4i", 0.1171, 0, 0.3356], ["W", "4i", 0.348, 0, 0.1301], ["N", "4i", 0.1796, 0, 0.9758], ["N", "4i", 0.3458, 0, 0.3947], ["N", "4i", 0.5022, 0, 0.1067]], "relaxed_in": "r²SCAN", "starting_structure": "a calculated one from the Alexandria database"}, "ground_state": {"method": "r²SCAN", "program": "dft", "energy_above_hull_meV_per_atom": 71, "band_gap_eV": 1.57, "band_gap_with_spin_orbit_eV": 1.57, "magnetic_order": "none"}, "notes_on_the_results": {"notes": ["With 2% less and more volume (steps of 0.02 in ln V), and the shape and atoms relaxed, the pressure changes by +1.93 and −1.87 GPa, which is a bulk modulus of 95.0 GPa. Each 1% of volume changes a by 0.68%, b by 0.08% and c by 0.27%, and the angles too.", "The r²SCAN gap changes by +20 meV when squeezed and by −10 meV when stretched. Those make no single slope. The squeezed side alone gives a dE/d ln V of −1.02 eV and the stretched side −0.51, and neither counts as a result.", "The least direct gap changes by +31 meV when squeezed and by −26 meV when stretched, so its dE/d ln V is −1.43 eV and its dE/dP is 15.1 meV per GPa.", "The remaining notes are on the crystal's structure and ground state.", "Another structure of this formula, one from the Materials Project in space group P1, lies 20 meV per atom below the crystal."]}, "run_times": {"this_property": ["r²SCAN relaxation in a fixed cell, 7 runs (10 atoms, 240 k-points): from 8 s to 17 s (both of those: 6 steps) on 16 vCPUs, summing to 73 s.", "r²SCAN single point with band energies, 3 runs (10 atoms, 72 k-points, bands at 44 k-points): 14 s each on 4 vCPUs (Intel Xeon), summing to 42 s.", "Together these used 22 vCPU-minutes."]}}